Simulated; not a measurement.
{"series": "Ions by the loss of X from Si(OEt)3X, in the gas", "what_changes": "the ligand X", "about": "These values are gathered from the members' own records, and the series may have further members that aren't given here. A pair of members is compared in the methods that have both. The methods disagree on it if two put it in opposite orders, each by more than any stated margin, and it's otherwise too close to tell if one is within that margin. Signs are counted likewise. A percentage is null where the mean size is within the margin. Agreement between methods doesn't show that they're right.", "quantities": [{"quantity": "the threshold at 0 K of dissociative attachment, with the electron on what is lost, in eV", "methods_and_checks": ["A threshold is the least energy that an electron has to bring for the parts at rest, with no barrier or resonance calculated, and a negative one means that the step gives out energy. Single points in PySCF, in a triple-zeta basis with diffuse functions (quadruple zeta for CCSD(T)), on ωB97X-D3(BJ) structures, with a shared spin–orbit shift and, unless the value is vertical, zero-point energy. A member may never have been made. Each ion has the lowest form that any start reached. Other isomers weren't searched for, and may lie lower. Thresholds of attachment aren't checked against measurements."], "members": [{"member": "e⁻ + SiH(OEt)3 → Si(OEt)3 + H⁻ (X = H)", "ωB97M-V": 3.42, "PBE0-D3(BJ)": 3.33, "r²SCAN-D4": 3.22, "B2GP-PLYP-D3(BJ)": 3.54}, {"member": "e⁻ + SiMe(OEt)3 → Si(OEt)3 + CH3⁻ (X = Me)", "ωB97M-V": 4.19, "PBE0-D3(BJ)": 4.06, "r²SCAN-D4": 3.92, "B2GP-PLYP-D3(BJ)": 4.09}, {"member": "e⁻ + Si(OH)(OEt)3 → Si(OEt)3 + OH⁻ (X = OH, hydroxo)", "ωB97M-V": 4.24, "PBE0-D3(BJ)": 4.06, "r²SCAN-D4": 4.0, "B2GP-PLYP-D3(BJ)": 4.09}, {"member": "e⁻ + Si(OEt)4 → Si(OEt)3 + OEt⁻ (X = OEt, ethoxo)", "ωB97M-V": 3.82, "PBE0-D3(BJ)": 3.55, "r²SCAN-D4": 3.45, "B2GP-PLYP-D3(BJ)": 3.71}], "agreement": {"margin": 0.05, "all methods": {"on_each_member's_sign": {"agree": 4, "disagree": 0}, "on_each_pair's_order": {"agree": 5, "disagree": 0, "too_close_to_tell": 1}}, "PBE0-D3(BJ) against ωB97M-V": {"on_each_member's_sign": {"agree": 4, "disagree": 0}, "on_each_pair's_order": {"agree": 5, "disagree": 0, "too_close_to_tell": 1}, "mean_difference": -0.168, "mean_absolute_difference_as_percent_of_the_mean_size": 4.3, "mean_absolute_difference_in_changes_between_members_as_percent_of_their_mean_size": 20.8}, "r²SCAN-D4 against ωB97M-V": {"on_each_member's_sign": {"agree": 4, "disagree": 0}, "on_each_pair's_order": {"agree": 5, "disagree": 0, "too_close_to_tell": 1}, "mean_difference": -0.27, "mean_absolute_difference_as_percent_of_the_mean_size": 6.9, "mean_absolute_difference_in_changes_between_members_as_percent_of_their_mean_size": 19.1}, "B2GP-PLYP-D3(BJ) against ωB97M-V": {"on_each_member's_sign": {"agree": 4, "disagree": 0}, "on_each_pair's_order": {"agree": 5, "disagree": 0, "too_close_to_tell": 1}, "mean_difference": -0.06, "mean_absolute_difference_as_percent_of_the_mean_size": 3.1, "mean_absolute_difference_in_changes_between_members_as_percent_of_their_mean_size": 29.0}}}, {"quantity": "the threshold at 0 K of dissociative ionisation, in eV", "methods_and_checks": ["A threshold is the least energy that an electron has to bring for the parts at rest, with no barrier or resonance calculated, and a negative one means that the step gives out energy. Single points in PySCF, in a triple-zeta basis with diffuse functions (quadruple zeta for CCSD(T)), on ωB97X-D3(BJ) structures, with a shared spin–orbit shift and, unless the value is vertical, zero-point energy. A member may never have been made. Each ion has the lowest form that any start reached. Other isomers weren't searched for, and may lie lower. The check that follows covers only the members that are marked as within it. On 16 measured thresholds of dissociative ionisation (of halomethanes, three hydrides and three carbonyls), ωB97M-V is off by a mean of 0.25 eV (2.1%), which passes the limit of 3% that was set beforehand, as do its trends."], "members": [{"member": "e⁻ + SiH(OEt)3 → Si(OEt)3⁺ + H + 2 e⁻ (X = H)", "ωB97M-V": 9.86, "PBE0-D3(BJ)": 9.8, "r²SCAN-D4": 9.81, "B2GP-PLYP-D3(BJ)": 9.76}, {"member": "e⁻ + SiMe(OEt)3 → Si(OEt)3⁺ + CH3 + 2 e⁻ (X = Me)", "ωB97M-V": 9.92, "PBE0-D3(BJ)": 9.87, "r²SCAN-D4": 9.71, "B2GP-PLYP-D3(BJ)": 9.76}, {"member": "e⁻ + Si(OH)(OEt)3 → Si(OEt)3⁺ + OH + 2 e⁻ (X = OH, hydroxo)", "ωB97M-V": 11.63, "PBE0-D3(BJ)": 11.52, "r²SCAN-D4": 11.53, "B2GP-PLYP-D3(BJ)": 11.54}, {"member": "e⁻ + Si(OEt)4 → Si(OEt)3⁺ + OEt + 2 e⁻ (X = OEt, ethoxo)", "note": "OEt keeps 1 imaginary mode, of up to 64i cm⁻¹, which pushing the atoms that way didn't remove.", "ωB97M-V": 11.04, "PBE0-D3(BJ)": 10.89, "r²SCAN-D4": 10.86, "B2GP-PLYP-D3(BJ)": 11.03}], "agreement": {"margin": 0.05, "all methods": {"on_each_member's_sign": {"agree": 4, "disagree": 0}, "on_each_pair's_order": {"agree": 5, "disagree": 1}}, "PBE0-D3(BJ) against ωB97M-V": {"on_each_member's_sign": {"agree": 4, "disagree": 0}, "on_each_pair's_order": {"agree": 6, "disagree": 0}, "mean_difference": -0.0925, "mean_absolute_difference_as_percent_of_the_mean_size": 0.9, "mean_absolute_difference_in_changes_between_members_as_percent_of_their_mean_size": 5.4}, "r²SCAN-D4 against ωB97M-V": {"on_each_member's_sign": {"agree": 4, "disagree": 0}, "on_each_pair's_order": {"agree": 5, "disagree": 1}, "mean_difference": -0.135, "mean_absolute_difference_as_percent_of_the_mean_size": 1.3, "mean_absolute_difference_in_changes_between_members_as_percent_of_their_mean_size": 8.7}, "B2GP-PLYP-D3(BJ) against ωB97M-V": {"on_each_member's_sign": {"agree": 4, "disagree": 0}, "on_each_pair's_order": {"agree": 5, "disagree": 0, "too_close_to_tell": 1}, "mean_difference": -0.09, "mean_absolute_difference_as_percent_of_the_mean_size": 0.8, "mean_absolute_difference_in_changes_between_members_as_percent_of_their_mean_size": 7.2}}}, {"quantity": "the threshold at 0 K of dissociative attachment, with the electron on what remains, in eV", "methods_and_checks": ["A threshold is the least energy that an electron has to bring for the parts at rest, with no barrier or resonance calculated, and a negative one means that the step gives out energy. Single points in PySCF, in a triple-zeta basis with diffuse functions (quadruple zeta for CCSD(T)), on ωB97X-D3(BJ) structures, with a shared spin–orbit shift and, unless the value is vertical, zero-point energy. A member may never have been made. Each ion has the lowest form that any start reached. Other isomers weren't searched for, and may lie lower. Thresholds of attachment aren't checked against measurements."], "members": [{"member": "e⁻ + SiH(OEt)3 → Si(OEt)3⁻ + H (X = H)", "ωB97M-V": 2.59, "PBE0-D3(BJ)": 2.57, "r²SCAN-D4": 2.63, "B2GP-PLYP-D3(BJ)": 2.7}, {"member": "e⁻ + SiMe(OEt)3 → Si(OEt)3⁻ + CH3 (X = Me)", "ωB97M-V": 2.65, "PBE0-D3(BJ)": 2.65, "r²SCAN-D4": 2.52, "B2GP-PLYP-D3(BJ)": 2.7}, {"member": "e⁻ + Si(OH)(OEt)3 → Si(OEt)3⁻ + OH (X = OH, hydroxo)", "ωB97M-V": 4.35, "PBE0-D3(BJ)": 4.3, "r²SCAN-D4": 4.35, "B2GP-PLYP-D3(BJ)": 4.48}, {"member": "e⁻ + Si(OEt)4 → Si(OEt)3⁻ + OEt (X = OEt, ethoxo)", "note": "OEt keeps 1 imaginary mode, of up to 64i cm⁻¹, which pushing the atoms that way didn't remove.", "ωB97M-V": 3.77, "PBE0-D3(BJ)": 3.67, "r²SCAN-D4": 3.67, "B2GP-PLYP-D3(BJ)": 3.97}], "agreement": {"margin": 0.05, "all methods": {"on_each_member's_sign": {"agree": 4, "disagree": 0}, "on_each_pair's_order": {"agree": 5, "disagree": 1}}, "PBE0-D3(BJ) against ωB97M-V": {"on_each_member's_sign": {"agree": 4, "disagree": 0}, "on_each_pair's_order": {"agree": 6, "disagree": 0}, "mean_difference": -0.0425, "mean_absolute_difference_as_percent_of_the_mean_size": 1.3, "mean_absolute_difference_in_changes_between_members_as_percent_of_their_mean_size": 5.2}, "r²SCAN-D4 against ωB97M-V": {"on_each_member's_sign": {"agree": 4, "disagree": 0}, "on_each_pair's_order": {"agree": 5, "disagree": 1}, "mean_difference": -0.0475, "mean_absolute_difference_as_percent_of_the_mean_size": 2.0, "mean_absolute_difference_in_changes_between_members_as_percent_of_their_mean_size": 9.5}, "B2GP-PLYP-D3(BJ) against ωB97M-V": {"on_each_member's_sign": {"agree": 4, "disagree": 0}, "on_each_pair's_order": {"agree": 5, "disagree": 0, "too_close_to_tell": 1}, "mean_difference": 0.123, "mean_absolute_difference_as_percent_of_the_mean_size": 3.7, "mean_absolute_difference_in_changes_between_members_as_percent_of_their_mean_size": 7.3}}}]}